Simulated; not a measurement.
{"formula": "Sc6GaAs2", "space_group": "P-62m", "property": "electric field gradients and quadrupole couplings", "method": {"name": "r²SCAN", "program": "dft", "known_error": "In our tests on 74 crystals, none a known magnet or with a U, 83 quadrupole couplings lay typically 10% from the measured ones, but small ones can be far off, and in four salts with nearly degenerate d orbitals Fe's Mössbauer splittings were mostly 1.6 to 3 times too large."}, "notes": ["The gradients are for atoms at rest. Vzz is the tensor's principal value of largest size. A coupling is the size of eQVzz/h, for the isotope's tabulated quadrupole moment Q (Stone, IAEA, INDC(NDS)-0833, 2021). A site's number counts its element's sites in the structure's order.", "The gradients are those of the magnetic state, whose order, uneven filling of the orbitals or slight distortion can give a site a gradient or an asymmetry that the structure's symmetry forbids. Where it makes a site's atoms differ, the largest is given. An NQR line leaves out the hyperfine field of that order, which would split it.", "The remaining notes are on the crystal's structure and ground state.", "r²SCAN can give a metal moments that are too large, or that the real one lacks, and can choose the wrong order."], "caution": "Some of these results are doubtful; see the notes after them.", "values": {"sites": {"Sc1": {"Vzz_1e21_V_per_m2": -2.51, "asymmetry": 0.28, "isotope": "45Sc", "quadrupole_coupling_size_MHz": 13.4, "highest_NQR_line_MHz": 2.84}, "Sc2": {"Vzz_1e21_V_per_m2": 1.52, "asymmetry": 0.8, "isotope": "45Sc", "quadrupole_coupling_size_MHz": 8.08, "highest_NQR_line_MHz": 1.61}, "Ga": {"Vzz_1e21_V_per_m2": -7.42, "asymmetry": 0.0, "isotope": "69Ga", "quadrupole_coupling_size_MHz": 30.7, "highest_NQR_line_MHz": 15.3}, "As": {"Vzz_1e21_V_per_m2": 2.21, "asymmetry": 0.0, "Vzz_axis": "along c", "isotope": "75As", "quadrupole_coupling_size_MHz": 16.6, "highest_NQR_line_MHz": 8.31}}}, "structure": {"cell": {"a": 7.283, "c": 4.045}, "sites": [["Sc", "3f", 0.4126, 0, 0], ["Sc", "3g", 0.7493, 0, 0.5], ["Ga", "1a", 0, 0, 0], ["As", "2d", "1/3", "2/3", 0.5]], "relaxed_in": "r²SCAN", "starting_structure": "a calculated one from the Alexandria database"}, "ground_state": {"method": "r²SCAN", "program": "dft", "energy_above_hull_meV_per_atom": 21, "magnetic_order": "ferromagnetic"}, "notes_on_the_results": {"notes": ["By Löwdin's projections, As's p orbital along the axis of Vzz holds 1.40 electrons, and the two across it 1.40 each on average. These counts move charge from anions to cations, so they compare only between sites with like neighbours, and to about 0.03 electron. In our tests an imbalance of under 0.2 electron followed the gradient poorly.", "At Sc1, Sc2 and Ga, a coarser mesh of k-points may change the gradient by up to a quarter, or by 0.04 × 10²¹ V/m² where it is small."]}, "run_times": {"this_property": ["r²SCAN single point with electric field gradients, 2 runs (9 atoms, spin-polarised): 60 s (1,296 k-points) and 94 s (2,420 k-points) on 16 vCPUs (AMD EPYC).", "r²SCAN single point (9 atoms, 576 k-points, spin-polarised): 1.9 min on 4 vCPUs (AMD EPYC).", "Together these used 49 vCPU-minutes."]}}